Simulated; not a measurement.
{"formula": "Sr2CoSbO6", "space_group": "P2_1/c", "property": "magnetic ordering temperature, exchange couplings and magnons", "method": {"name": "r²SCAN linear response, with a classical Monte Carlo", "program": "The DFT code and UppASD 6.0.2", "known_error": "On insulators it came within a fifth of the measured ordering temperature for 10 of 16 in our first test, but within a quarter for only 3 of 11 in a second, where it gave 0.5 to 5 times the measured one."}, "notes": ["These values belong to the calculated collinear order, which may well not be the real one, and another order would have others.", "The spins are turned slightly, with all the electrons free to relax, and the energy is mapped on E = −Σ J e·e over pairs of unit vectors, so a positive J favours parallel spins.", "The magnons are from linear spin-wave theory without anisotropy.", "The response is on a k-mesh of 108 points, with 212 empty bands and a smearing of 0.05 eV.", "The response leaves out the U with which the crystal was relaxed.", "The Curie–Weiss temperature is much rougher than an ordering temperature, and can have the wrong sign where couplings compete.", "A coupling's neighbours are the number of such pairs that an atom of its first site has, on average.", "With the same couplings, quantum spins S would have mean-field and Curie–Weiss temperatures (S + 1)/S times as large as these classical ones.", "An element's sites are numbered as they come in the structure.", "The values leave out spin–orbit coupling.", "The remaining notes are on the crystal's structure and ground state.", "In our tests on oxides, the gap in r²SCAN with a U missed measured ones by 0.5 eV on average, and was about as often too wide as too narrow.", "r²SCAN+U can choose the wrong magnetic order, or give one to a crystal that really has none."], "caution": "Some of these results are doubtful; see the notes after them.", "structure": {"cell": {"a": 5.679, "b": 5.649, "c": 9.551, "beta": 126.07}, "sites": [["Sr", "4e", 0.2517, 0.0101, 0.7502], ["Co", "2a", 0, 0, 0], ["Sb", "2d", 0.5, 0, 0.5], ["O", "4e", 0.1949, 0.0033, 0.2434], ["O", "4e", 0.2681, 0.7303, 0.0261], ["O", "4e", 0.2971, 0.2404, 0.026]], "relaxed_in": "r²SCAN+U (U = 2.3 eV on Co)", "starting_structure": "a calculated one from the Alexandria database"}, "values": {"neel_temperature_K": 91, "mean_field_temperature_K": 147, "curie_weiss_temperature_K": -291, "model_keeps_the_order": true, "magnon_bandwidth_meV": 31, "fastest_magnon_speed_km_per_s": 18, "slowest_magnon_speed_km_per_s": 6.5, "mean_spins_with_what_they_induce_μB": {"Co": 3.89}, "chief_couplings": [{"pair": "Co–Co", "distance_Å": 5.55, "neighbours": 4, "spins": "opposed", "J_meV": -6.2}, {"pair": "Co–Co", "distance_Å": 5.58, "neighbours": 4, "spins": "opposed", "J_meV": -8.1}, {"pair": "Co–Co", "distance_Å": 5.65, "neighbours": 2, "spins": "parallel", "J_meV": -6.2}, {"pair": "Co–Co", "distance_Å": 5.68, "neighbours": 2, "spins": "parallel", "J_meV": -5.4}, {"pair": "Co–Co", "distance_Å": 7.72, "neighbours": 2, "spins": "parallel", "J_meV": 1.0}, {"pair": "Co–Co", "distance_Å": 8.01, "neighbours": 4, "spins": "parallel", "J_meV": 0.6}]}, "measured": ["Measured on Sr2CoSbO6 (phase not stated): Néel temperature 35 K (approximate)."], "ground_state": {"method": "r²SCAN+U", "program": "dft", "energy_above_hull_meV_per_atom": 5, "magnetic_order": "antiferromagnetic", "kind_of_order_is_decided_in_this_method": false}, "notes_on_the_results": {"notes": ["In this calculation it is an insulator. The moment on O1 (0.15 μB) counts as induced, and not as a spin.", "All of one atom's couplings add up to: Co +37.9 meV. In such a sum each counts as positive where it favours this order. The model fades them out between 7 and 14 Å, and each sum is of the faded ones, though the chief couplings are given whole. In the model, parallel spins lie 57 meV per spin above this order, with the structure held.", "In the model this order is stable against every small turn, so no spiral, canting or other order lies lower.", "Couplings that oppose this order cancel 38% of those that favour it. The Monte Carlo's figure is sensitive to errors in that share."]}, "run_times": {"this_property": ["r²SCAN single point (20 atoms, 72 k-points, spin-polarised, light settings): 19 s on 16 vCPUs (AMD EPYC).", "r²SCAN single point with exchange couplings (20 atoms, 108 k-points, spin-polarised): 5.8 min on 16 vCPUs (AMD EPYC).", "UppASD, classical Heisenberg Monte Carlo temperature scan with the model's ground state and spin waves (2 spins and 86 couplings per cell, supercells of some thousands of spins): 29 s on 16 vCPUs (AMD EPYC).", "Together these used 1.8 vCPU-hours."]}}